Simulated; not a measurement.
{"conductor": "Au (fcc)", "space_group": "Fm-3m (225)", "shape": "a free-standing (100) film", "atoms_in_the_bare_cut's_repeat": "Au6", "nominal_thickness_nm_at_r²SCAN's_lattice": 1.24, "series": ["The (100) films of Au (fcc)", "Conductors' bare films of about 1.15 nm in thickness"], "about": "The ballistic conductance counts the channels that are open along the current, with the atoms at rest. It's the most that this perfect periodic structure could pass, with ideal contacts, and isn't a resistivity: a real line conducts far less once it's longer than a mean free path, and roughness can scatter its surface's states most.", "method": "Plane-wave PAW DFT in VASP, in r²SCAN, PBEsol, RPBE and PBEsol+SOC, at 450 eV, with the datasets Au, about 15 Å of vacuum and no dipole correction. The structure is r²SCAN's, and in PBEsol and RPBE it's scaled evenly to that method's own bulk volume, without being relaxed again. PBEsol+SOC adds spin–orbit coupling to PBEsol's converged potential, without further self-consistency. The self-consistent run, which gives the work function, has a Gaussian smearing of 0.06 eV, and k-points that span 96 Å or more. In its fixed potential we took the bands and their slopes at 403 k-points in r²SCAN, on a mesh that is 2 times as fine near the Fermi level. Our own script then continued each level linearly across its cell of that mesh, found the chemical potential at 300 K, and averaged the number of open channels over the electrons' energies. The bulk's values are calculated likewise, along the same direction. The nominal thickness is that of a layer that holds the conductor's atoms at the bulk's mean volume for an atom. The excess energy is at 0 K, over as much of the bulk crystal as its atoms make. 1 fΩ m² is 10⁻¹⁵ Ω m², and one quantum is 77.5 µS.", "structure_found_by": "It's a flat cut through the crystal. It keeps r²SCAN's bulk lattice along its plane, in the shortest repeat. PBEsol relaxed all its atoms, both as cut and from a shaken start with no symmetry. The shaken one ended no lower, to within 4 meV, so r²SCAN then relaxed the other. Longer repeats and other packings weren't searched, so it needn't be the lowest form, and a real film might reconstruct or break up. r²SCAN's relaxation has 0.1 eV of smearing, and k-points that span 40 Å or more. With those it also tried a start with parallel moments and one with mixed signs. No moment of 0.1 μB stayed that lowers the cell by 3 meV, so the final runs start with no spin.", "tests": "Our sums gave free electrons' exact conductance within 1% in one, two and three dimensions, but they can miscount at a node or a small gap, usually upwards, unless the mesh there is very fine. Several metals' bulk conductances are within about 1% of those that a second code, our DFT code, gave by another method, and CoSi's and CuAl2's within 3%. A finer mesh moved most tested bulks' by at most about 1%. In seven films, of Cu, Ru, Mo, NiAl, MoP, CoSi and NbAs, a cutoff of 600 eV, 5 Å more vacuum, denser k-points or a finer mesh for the bands moved r²SCAN's conductance by at most 1.1%, its excess energy by 0.4% and its work function by 0.03 eV (0.7%). ", "lab_check": "The conductance hasn't been checked against measurements. The work functions missed our check, on 24 clean faces of ten elements, in films of 1.5 nm or more, against Derry, Kern and Worth's recommended values (as arXiv:1902.07811 quotes them). On average r²SCAN's were 0.28 eV (5.9%) off, PBEsol's 0.20 eV (4.2%) and RPBE's 0.41 eV (8.7%), mostly too low, where our mark was 5%. Their changes between faces were 38 to 43% off, against a mark of 35%, though about 89% had the right sign.", "results": {"r²SCAN": {"ballistic_conductance_along": {"[011]": {"in_quanta_of_2e2_over_h_per_nm_of_width": 13.5, "per_area_of_the_cross_section_per_fOhm_m2": 0.846, "the_bulk's_per_fOhm_m2": 0.902, "over_the_bulk's": 0.937, "quanta_with_the_chemical_potential_shifted_by_eV": {"-0.2": 13.3, "-0.1": 13.3, "+0.1": 13.7, "+0.2": 13.9}, "conductivity_over_the_bulk's_if_all_states_had_one_lifetime": 0.885}, "[001]": {"in_quanta_of_2e2_over_h_per_nm_of_width": 12.9, "per_area_of_the_cross_section_per_fOhm_m2": 0.806, "the_bulk's_per_fOhm_m2": 0.867, "over_the_bulk's": 0.929, "quanta_with_the_chemical_potential_shifted_by_eV": {"-0.2": 12.7, "-0.1": 12.7, "+0.1": 13.1, "+0.2": 13.2}, "conductivity_over_the_bulk's_if_all_states_had_one_lifetime": 0.885}}, "density_of_states_at_the_chemical_potential_per_eV_and_atom_of_the_conductor": 0.265, "the_bulk's_density_of_states": 0.27, "work_function_eV": 5.09, "excess_energy_eV_per_atom": 0.185, "excess_energy_per_nominal_surface_J_m2": 1.04}, "PBEsol": {"lengths_scaled_by": 0.9891, "ballistic_conductance_along": {"[011]": {"in_quanta_of_2e2_over_h_per_nm_of_width": 13.5, "per_area_of_the_cross_section_per_fOhm_m2": 0.856, "the_bulk's_per_fOhm_m2": 0.918, "over_the_bulk's": 0.932, "quanta_with_the_chemical_potential_shifted_by_eV": {"-0.2": 13.5, "-0.1": 13.5, "+0.1": 13.8, "+0.2": 14.2}, "conductivity_over_the_bulk's_if_all_states_had_one_lifetime": 0.847}, "[001]": {"in_quanta_of_2e2_over_h_per_nm_of_width": 12.6, "per_area_of_the_cross_section_per_fOhm_m2": 0.796, "the_bulk's_per_fOhm_m2": 0.883, "over_the_bulk's": 0.902, "quanta_with_the_chemical_potential_shifted_by_eV": {"-0.2": 12.7, "-0.1": 12.6, "+0.1": 12.8, "+0.2": 13.2}, "conductivity_over_the_bulk's_if_all_states_had_one_lifetime": 0.847}}, "density_of_states_at_the_chemical_potential_per_eV_and_atom_of_the_conductor": 0.293, "the_bulk's_density_of_states": 0.284, "work_function_eV": 5.19, "excess_energy_eV_per_atom": 0.205, "excess_energy_per_nominal_surface_J_m2": 1.18}, "RPBE": {"lengths_scaled_by": 1.0173, "ballistic_conductance_along": {"[011]": {"in_quanta_of_2e2_over_h_per_nm_of_width": 13.4, "per_area_of_the_cross_section_per_fOhm_m2": 0.822, "the_bulk's_per_fOhm_m2": 0.873, "over_the_bulk's": 0.942, "quanta_with_the_chemical_potential_shifted_by_eV": {"-0.2": 13.1, "-0.1": 13.2, "+0.1": 13.5, "+0.2": 13.7}, "conductivity_over_the_bulk's_if_all_states_had_one_lifetime": 0.899}, "[001]": {"in_quanta_of_2e2_over_h_per_nm_of_width": 12.8, "per_area_of_the_cross_section_per_fOhm_m2": 0.786, "the_bulk's_per_fOhm_m2": 0.839, "over_the_bulk's": 0.937, "quanta_with_the_chemical_potential_shifted_by_eV": {"-0.2": 12.6, "-0.1": 12.6, "+0.1": 12.9, "+0.2": 13.1}, "conductivity_over_the_bulk's_if_all_states_had_one_lifetime": 0.899}}, "density_of_states_at_the_chemical_potential_per_eV_and_atom_of_the_conductor": 0.286, "the_bulk's_density_of_states": 0.295, "work_function_eV": 4.91, "excess_energy_eV_per_atom": 0.12, "excess_energy_per_nominal_surface_J_m2": 0.65}, "PBEsol+SOC": {"lengths_scaled_by": 0.9891, "ballistic_conductance_along": {"[011]": {"in_quanta_of_2e2_over_h_per_nm_of_width": 13.4, "per_area_of_the_cross_section_per_fOhm_m2": 0.847, "the_bulk's_per_fOhm_m2": 0.917, "over_the_bulk's": 0.924, "quanta_with_the_chemical_potential_shifted_by_eV": {"-0.2": 13.5, "-0.1": 13.5, "+0.1": 13.4, "+0.2": 13.9}, "conductivity_over_the_bulk's_if_all_states_had_one_lifetime": 0.834}, "[001]": {"in_quanta_of_2e2_over_h_per_nm_of_width": 12.3, "per_area_of_the_cross_section_per_fOhm_m2": 0.775, "the_bulk's_per_fOhm_m2": 0.883, "over_the_bulk's": 0.877, "quanta_with_the_chemical_potential_shifted_by_eV": {"-0.2": 12.6, "-0.1": 12.5, "+0.1": 12.3, "+0.2": 13.1}, "conductivity_over_the_bulk's_if_all_states_had_one_lifetime": 0.834}}, "density_of_states_at_the_chemical_potential_per_eV_and_atom_of_the_conductor": 0.317, "the_bulk's_density_of_states": 0.3}}, "agreement_on_the_conductance_per_area": {"[011]": {"range_across_methods_as_percent_of_their_mean": 4, "it_is": "below the bulk's in every method"}, "[001]": {"range_across_methods_as_percent_of_their_mean": 4, "it_is": "below the bulk's in every method"}}, "inside_the_film": {"about": "In r²SCAN. The shares of the conductance along [011] weigh each state by its projections on the atoms' spheres, which favour d orbitals.", "layers": 6, "spacings_of_the_top_layers_in_the_bulk_and_here_A": [[2.064, 2.03], [2.064, 2.064], [2.064, 2.076]], "percent_of_the_conductance_by_layer_from_the_top": [["Au", 16.4], ["Au", 16.2], ["Au", 17.4], ["Au", 17.4], ["Au", 16.2], ["Au", 16.4]]}, "structure_in_r²SCAN": {"repeat_A": [[2.9184, 0.0, 0.0], [0.0, 2.9184, 0.0]], "currents'_directions": {"[011]": [1.0, 0.0, 0.0], "[001]": [0.707, 0.707, 0.0]}, "atoms_A": [["Au", 1.459, 1.459, 7.518], ["Au", 0.0, 0.0, 9.548], ["Au", 1.459, 1.459, 11.612], ["Au", 0.0, 0.0, 13.688], ["Au", 1.459, 1.459, 15.752], ["Au", 0.0, 0.0, 17.782]]}, "run_times": ["r²SCAN relaxation of a bulk crystal, in VASP, 2 runs (1 atoms): 11 to 29 s each on 16 vCPUs (AMD EPYC, Intel Xeon).", "r²SCAN bands of a bulk crystal, in VASP (1 atoms): 140 s on 16 vCPUs (AMD EPYC).", "PBEsol relaxation of a bulk crystal, in VASP, 2 runs (1 atoms): 5 to 12 s each on 16 vCPUs (AMD EPYC).", "PBEsol bands of a bulk crystal, in VASP (1 atoms): 50 s on 16 vCPUs (AMD EPYC).", "RPBE relaxation of a bulk crystal, in VASP, 2 runs (1 atoms): 8 to 11 s each on 16 vCPUs (AMD EPYC).", "RPBE bands of a bulk crystal, in VASP (1 atoms): 76 s on 16 vCPUs (Intel Xeon).", "PBEsol bands with spin–orbit coupling of a bulk crystal, in VASP (1 atoms): 169 s on 16 vCPUs (Intel Xeon).", "PBEsol relaxation of a film, in VASP, 2 runs (6 atoms): 77 to 169 s each on 16 vCPUs (AMD EPYC, Intel Xeon).", "r²SCAN relaxation of a film, in VASP (6 atoms): 347 s on 16 vCPUs (AMD EPYC).", "r²SCAN single point of a film, in VASP, 2 runs (6 atoms): 131 to 188 s each on 16 vCPUs (AMD EPYC, Intel Xeon).", "r²SCAN bands of a film, in VASP (6 atoms): 866 s on 16 vCPUs (Intel Xeon).", "r²SCAN single point of a bulk crystal, in VASP (1 atoms): 230 s on 16 vCPUs (AMD EPYC).", "PBEsol bands of a film, in VASP (6 atoms): 585 s on 16 vCPUs (AMD EPYC).", "PBEsol single point of a bulk crystal, in VASP (1 atoms): 32 s on 16 vCPUs (Intel Xeon).", "RPBE bands of a film, in VASP (6 atoms): 733 s on 16 vCPUs (AMD EPYC).", "RPBE single point of a bulk crystal, in VASP (1 atoms): 64 s on 16 vCPUs (Intel Xeon).", "PBEsol bands with spin–orbit coupling of a film, in VASP (6 atoms): 1,120 s on 16 vCPUs (AMD EPYC)."]}